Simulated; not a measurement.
{"formula": "Lu2GeBr2", "space_group": "R-3m", "property": "effective masses", "method": {"name": "r²SCAN+rVV10 without spin–orbit coupling or phonons, as the bare bands' conductivity masses, averaged over each edge's carriers at 300 K", "program": "The DFT code and BoltzTraP2 26.3.1", "known_error": "In our tests against HSE06 with spin–orbit coupling, r²SCAN's mean masses were 8% off for the electrons of 12 semiconductors and 13% off for the holes of nine, which were mostly too light."}, "notes": ["A carrier's mass is the harmonic mean over directions.", "The distance to the next band is the least at one k-point, among the states within 0.1 eV of the edge.", "Spin–orbit coupling splits a degenerate valence top, and can make the holes' density-of-states mass lighter.", "Values are capped at 50 mₑ. A heavier mass is only rough, and the interpolation's noise can make it far too light.", "Coordinates of k are in the reciprocal axes of the conventional cell."], "caution": "The crystal's structure or ground state is in some doubt; see the notes after the results.", "values": {"electron_mass_mₑ": 0.34, "electron_masses_by_direction_mₑ": {"in the ab plane": 0.22, "along c": "over 50"}, "electron_density_of_states_mass_mₑ": 2.6, "effective_density_of_conduction_states_at_300_K_per_cm3": 1.1e+20, "conduction_bottom_at": "zone-boundary point k = (0, 0.5, 1)", "distance_to_the_next_conduction_band_eV": 2.39, "hole_mass_mₑ": 0.92, "hole_masses_by_direction_mₑ": {"in the ab plane": 0.62, "along c": 17}, "hole_density_of_states_mass_mₑ": 2.2, "effective_density_of_valence_states_at_300_K_per_cm3": 8.2e+19, "valence_top_at": "Γ", "distance_to_the_next_valence_band_eV": 0.0}, "structure": {"cell": {"a": 4.015, "c": 28.963}, "sites": [["Lu", "6c", 0, 0, 0.3863], ["Ge", "3a", 0, 0, 0], ["Br", "6c", 0, 0, 0.2205]], "relaxed_in": "r²SCAN+rVV10", "starting_structure": "a calculated one, made by putting other elements into a structure from the Materials Project or the Crystallography Open Database and relaxing it with the learned potential PET-OMat"}, "ground_state": {"method": "r²SCAN+rVV10", "program": "dft", "energy_above_hull_meV_per_atom": 0, "magnetic_order": "none"}, "notes_on_the_results": {"notes": ["Electrons, whose edge lies at the zone-boundary point k = (0, 0.5, 1): 0.22 mₑ in the ab plane and 500 along c, with a harmonic mean of 0.34. Their density-of-states mass, with all bands and valleys, is 2.61 mₑ. At the edge's own wavevector, the next band lies 2.70 eV higher. Among the states within 0.1 eV of the edge, that vertical distance falls to about 2.39 eV.", "Two bands meet at the valence top, to within 5 meV.", "The remaining notes are on the crystal's structure and ground state.", "In r²SCAN+rVV10, a gap as narrow as this crystal's is often half the real one, or less."]}, "run_times": {"this_property": ["r²SCAN+rVV10 single point with band energies, 3 runs (5 atoms, 200 k-points): from 5 s (bands at 1 k-point) to 10 s (bands at 184 k-points) on 4 vCPUs (AMD EPYC), summing to 21 s.", "r²SCAN+rVV10 single point with band energies, 4 runs (5 atoms, 200 k-points): from 5 s (bands at 251 k-points) to 8 s (bands at 320 k-points) on 16 vCPUs, summing to 25 s.", "BoltzTraP2, band interpolation and Boltzmann transport (5 atoms, 3 bands, 698 irreducible k-points): 29 s on 4 vCPUs (AMD EPYC).", "Together these used 10 vCPU-minutes."]}}